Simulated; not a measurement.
{"formula": "Lu(IO3)3", "space_group": "P2_1/c", "property": "electric field gradients and quadrupole couplings", "method": {"name": "r²SCAN", "program": "dft", "known_error": "In our tests on 74 crystals, 83 quadrupole couplings of various elements lay typically 10% from the measured ones, and within 25% four times in five, though small ones can be far off."}, "notes": ["The gradients are for atoms at rest. Vzz is the tensor's principal value of largest size. A coupling is the size of eQVzz/h, for the isotope's tabulated quadrupole moment Q (Stone, IAEA, INDC(NDS)-0833, 2021). A site's number counts its element's sites in the structure's order.", "Spin–orbit coupling is left out, which can move the gradients at and beside Lu and I. In our tests it moved some heavy elements' by next to nothing, and Bi's in Bi₂Se₃ by over half.", "The remaining notes are on the crystal's structure and ground state.", "The gap in r²SCAN is typically 20 to 30% too narrow, by our tests.", "With spin–orbit coupling a gap in r²SCAN is usually too narrow, so it needn't be nearer the real one than the gap without."], "caution": "Some of these results are doubtful; see the notes after them.", "values": {"sites": {"Lu": {"Vzz_1e21_V_per_m2": -12.2, "asymmetry": 0.99, "isotope": "175Lu", "quadrupole_coupling_size_MHz": 1034, "highest_NQR_line_MHz": 198}, "I1": {"Vzz_1e21_V_per_m2": -56.2, "asymmetry": 0.1, "Vzz_axis": "at 53° to its shortest bond (to O)", "isotope": "127I", "quadrupole_coupling_size_MHz": 935, "highest_NQR_line_MHz": 280}, "I2": {"Vzz_1e21_V_per_m2": -58.6, "asymmetry": 0.15, "Vzz_axis": "at 62° to its shortest bond (to O)", "isotope": "127I", "quadrupole_coupling_size_MHz": 975, "highest_NQR_line_MHz": 291}, "I3": {"Vzz_1e21_V_per_m2": -53.1, "asymmetry": 0.08, "Vzz_axis": "at 57° to its shortest bond (to O)", "isotope": "127I", "quadrupole_coupling_size_MHz": 884, "highest_NQR_line_MHz": 265}, "O1": {"Vzz_1e21_V_per_m2": 13.3, "asymmetry": 0.12, "isotope": "17O", "quadrupole_coupling_size_MHz": 8.26, "highest_NQR_line_MHz": 2.47}, "O2": {"Vzz_1e21_V_per_m2": 13.5, "asymmetry": 0.24, "isotope": "17O", "quadrupole_coupling_size_MHz": 8.35, "highest_NQR_line_MHz": 2.48}, "O3": {"Vzz_1e21_V_per_m2": 14.3, "asymmetry": 0.16, "isotope": "17O", "quadrupole_coupling_size_MHz": 8.84, "highest_NQR_line_MHz": 2.64}, "O4": {"Vzz_1e21_V_per_m2": 15.4, "asymmetry": 0.16, "isotope": "17O", "quadrupole_coupling_size_MHz": 9.53, "highest_NQR_line_MHz": 2.85}, "O5": {"Vzz_1e21_V_per_m2": 15.0, "asymmetry": 0.04, "isotope": "17O", "quadrupole_coupling_size_MHz": 9.29, "highest_NQR_line_MHz": 2.79}, "O6": {"Vzz_1e21_V_per_m2": 14.5, "asymmetry": 0.21, "isotope": "17O", "quadrupole_coupling_size_MHz": 8.97, "highest_NQR_line_MHz": 2.67}, "O7": {"Vzz_1e21_V_per_m2": 14.2, "asymmetry": 0.36, "isotope": "17O", "quadrupole_coupling_size_MHz": 8.77, "highest_NQR_line_MHz": 2.57}, "O8": {"Vzz_1e21_V_per_m2": 14.1, "asymmetry": 0.07, "isotope": "17O", "quadrupole_coupling_size_MHz": 8.76, "highest_NQR_line_MHz": 2.62}, "O9": {"Vzz_1e21_V_per_m2": 13.9, "asymmetry": 0.03, "isotope": "17O", "quadrupole_coupling_size_MHz": 8.58, "highest_NQR_line_MHz": 2.57}}}, "structure": {"cell": {"a": 8.665, "b": 6.14, "c": 16.373, "beta": 114.81}, "sites": [["Lu", "4e", 0.1501, 0.2296, 0.1099], ["I", "4e", 0.0742, 0.206, 0.3581], ["I", "4e", 0.3497, 0.6536, 0.5185], ["I", "4e", 0.4155, 0.5885, 0.801], ["O", "4e", 0.0665, 0.0282, 0.6855], ["O", "4e", 0.0916, 0.585, 0.6698], ["O", "4e", 0.1204, 0.6689, 0.4773], ["O", "4e", 0.1236, 0.1566, 0.4744], ["O", "4e", 0.3459, 0.1838, 0.2577], ["O", "4e", 0.3422, 0.5755, 0.8896], ["O", "4e", 0.346, 0.0502, 0.9359], ["O", "4e", 0.3622, 0.0124, 0.6365], ["O", "4e", 0.3715, 0.0262, 0.1117]], "relaxed_in": "r²SCAN", "starting_structure": "a calculated one from the Materials Project"}, "ground_state": {"method": "r²SCAN", "program": "dft", "energy_above_hull_meV_per_atom": 0, "magnetic_order": "none"}, "notes_on_the_results": {"notes": ["By Löwdin's projections, I1's p orbital along the axis of Vzz holds 1.15 electrons, and the two across it 0.82 each on average; I2's p orbital along the axis of Vzz holds 1.15 electrons, and the two across it 0.82 each on average; I3's p orbital along the axis of Vzz holds 1.17 electrons, and the two across it 0.84 each on average. These counts move charge from anions to cations, so they compare only between sites with like neighbours, and to about 0.03 electron. In our tests such counts followed large changes of a gradient, but not always those of about 10%.", "Where the asymmetry is near 1, Vzz's sign and axis say little.", "The remaining notes are on the crystal's structure and ground state.", "The ground state's band edges weren't searched for again with spin–orbit coupling, so its gap with that may be too wide."]}, "run_times": {"this_property": ["r²SCAN single point with electric field gradients (52 atoms, 48 k-points): 52 s on 16 vCPUs (AMD EPYC).", "r²SCAN single point (52 atoms, 48 k-points): 61 s on 16 vCPUs (AMD EPYC).", "Together these used 30 vCPU-minutes."]}}